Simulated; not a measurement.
{"formula": "C10H8CdN6S2", "space_group": "Cmce", "property": "spin–orbit splittings at the band edges", "method": {"name": "r²SCAN with spin–orbit coupling", "program": "dft", "known_error": "In our tests on 11 semiconductors with no atom heavier than tellurium, r²SCAN's split-off energies were typically 5% under the measured ones (in Carrier and Wei, arXiv:cond-mat/0403409), while its gaps are usually too narrow, and its spin splittings have had only one test against measurement (Sakano et al., arXiv:1205.3005)."}, "notes": ["The bands, and so the gap, were made self-consistent with spin–orbit coupling, with no atom moved.", "The crystal has an inversion, which with time reversal keeps every level twofold, so no band's spins are split.", "Coordinates of k are in the reciprocal axes of the conventional cell.", "The remaining notes are on the crystal's structure and ground state.", "The gap in r²SCAN+rVV10 is typically 20 to 30% too narrow, by our tests."], "values": {"r²SCAN_gap_without_the_coupling_eV": 2.29, "r²SCAN_gap_with_the_coupling_eV": 2.29, "valence_top_at": "near k = (0.17, 0, 0.42)", "conduction_bottom_at": "Γ", "valence_spin_splitting_meV": 0, "valence_spin_splitting_coefficient_α_eV_Å": 0, "conduction_spin_splitting_meV": 0, "conduction_spin_splitting_coefficient_α_eV_Å": 0}, "structure": {"cell": {"a": 9.979, "b": 14.988, "c": 8.576}, "sites": [["Cd", "4a", 0, 0, 0], ["C", "8e", 0.25, 0.0363, 0.25], ["C", "8e", 0.25, 0.2147, 0.25], ["C", "8f", 0, 0.1217, 0.6983], ["C", "16g", 0.1719, 0.1665, 0.1468], ["N", "8f", 0, 0.1167, 0.8363], ["N", "16g", 0.1687, 0.0772, 0.1501], ["H", "8e", 0.25, 0.2868, 0.25], ["H", "8e", 0.25, 0.4639, 0.25], ["H", "16g", 0.1102, 0.1991, 0.0596], ["S", "8f", 0, 0.1307, 0.5114]], "relaxed_in": "r²SCAN+rVV10", "starting_structure": "a measured one from the Crystallography Open Database"}, "ground_state": {"method": "r²SCAN+rVV10", "program": "dft", "energy_above_hull_meV_per_atom": 245, "magnetic_order": "none"}, "notes_on_the_results": {"notes": ["Without the coupling, neither edge is a threefold level that lies clear of the other bands, so no split-off energy is given.", "The remaining notes are on the crystal's structure and ground state.", "Its volume ends 6% smaller than in the measured structure from which it began. The calculation leaves out thermal and zero-point expansion."]}, "run_times": {"this_property": ["r²SCAN single point (54 atoms, 16 k-points): 23 s on 4 vCPUs (AMD EPYC).", "r²SCAN single point (54 atoms, 72 k-points): 13 s on 16 vCPUs (AMD EPYC).", "r²SCAN single point with band energies, 3 runs (54 atoms, 16 k-points): from 12 s (bands at 14 k-points) to 21 s (bands at 59 k-points) on 16 vCPUs (AMD EPYC), summing to 50 s.", "r²SCAN+SOC single point with band energies (54 atoms, 16 k-points, with a search for the band edges over many further k-points): 31 s on 16 vCPUs (AMD EPYC).", "Together these used 27 vCPU-minutes."]}}